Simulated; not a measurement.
{"formula": "Ti2Pd3Cu2", "space_group": "C2/m", "property": "plasma frequency and Fermi velocity", "method": {"name": "r²SCAN", "program": "The DFT code and BoltzTraP2 26.3.1", "known_error": "In our tests on 28 metals, its plasma frequencies missed the measured ones by 13% in the median and were mostly too high, most of all in the magnets Fe and FeSn, at 1.7 and 2.6 times the measured."}, "notes": ["BoltzTraP2 interpolated the bands from 573 irreducible k-points. The sums over the Fermi surface are at 300 K, without spin–orbit coupling. The plasma frequency is Drude's, unscreened. All electrons are taken to have one mean free path λ, which isn't calculated. Correlations that make electrons heavier are left out."], "structure": {"cell": {"a": 8.727, "b": 3.736, "c": 6.082, "beta": 95.02}, "sites": [["Ti", "4i", 0.4202, 0, 0.2742], ["Pd", "2a", 0, 0, 0], ["Pd", "4i", 0.2882, 0, 0.8377], ["Cu", "4i", 0.1363, 0, 0.4337]], "relaxed_in": "r²SCAN", "starting_structure": "a calculated one from the Alexandria database"}, "values": {"plasma_frequency_eV": 2.85, "rms_fermi_velocity_1e5_m_per_s": 2.84, "resistivity_times_mean_free_path_1e-16_ohm_m2": 19.7, "lowest_plasma_frequency_eV": 2.36, "highest_plasma_frequency_eV": 3.22, "resistivity_times_mean_free_path_along_best_axis_1e-16_ohm_m2": 15.5, "resistivity_times_mean_free_path_along_worst_axis_1e-16_ohm_m2": 25.2}, "ground_state": {"method": "r²SCAN", "program": "dft", "energy_above_hull_meV_per_atom": 50, "magnetic_order": "none"}, "notes_on_the_results": {"notes": ["The plasma frequency is 3.22 eV along b, 2.89 at 8° from the normal to the ab plane and 2.36 at 8° from a, with a root mean square of 2.85. On their own k-mesh, these sums have 0.54 states per eV and atom at the Fermi level.", "The resistivity times λ is 15.5 × 10⁻¹⁶ Ω m² along b, 20.8 at 8° from c and 25.2 at 8° from the normal to the bc plane, with a harmonic mean of 19.7."]}, "run_times": {"this_property": ["r²SCAN single point with band energies, 3 runs (7 atoms, 540 k-points): from 11 s (bands at 218 k-points) to 13 s (bands at 573 k-points) on 16 vCPUs (AMD EPYC), summing to 35 s.", "BoltzTraP2, band interpolation and Boltzmann transport, 2 runs (7 atoms, 4 bands): 4 s (218 irreducible k-points) and 4 s (573 irreducible k-points) on 4 vCPUs (AMD EPYC).", "Together these used 9.9 vCPU-minutes."]}}